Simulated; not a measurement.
{"formula": "Ag2ReBr6", "space_group": "R-3", "property": "effective masses", "method": {"name": "r²SCAN+rVV10 without spin–orbit coupling or phonons, as the bare bands' conductivity masses, averaged over each edge's carriers at 300 K", "program": "The DFT code and BoltzTraP2 26.3.1", "known_error": "We have no test on magnets, whose masses depend strongly on the functional."}, "notes": ["A carrier's mass is the harmonic mean over directions.", "The distance to the next band is the least at one k-point, among the states within 0.1 eV of the edge.", "The masses are averaged over magnetic domains.", "Spin–orbit coupling on its heavy atoms can change the masses markedly.", "The moments are held in their order, which a real crystal may have lost at 300 K. Another order, even of nearly the same energy, can halve or double a heavy mass.", "The remaining notes are on the crystal's structure and ground state.", "Without a U, the gap in r²SCAN+rVV10 of a compound with moments on an open d shell can be several times too narrow.", "With spin–orbit coupling a gap in r²SCAN+rVV10 is usually too narrow, so it needn't be nearer the real one than the gap without.", "The magnetic orders were compared without spin–orbit coupling, which is strong on Re, and can change which is lowest.", "r²SCAN+rVV10 can choose the wrong magnetic order, or give one to a crystal that really has none."], "caution": "Some of these results are doubtful; see the notes after them.", "structure": {"cell": {"a": 6.871, "c": 17.711}, "sites": [["Ag", "6c", 0, 0, 0.3051], ["Re", "3a", 0, 0, 0], ["Br", "18f", 0.0317, 0.3127, 0.083]], "relaxed_in": "r²SCAN+rVV10", "starting_structure": "a calculated one, made by putting other elements into a structure from the Materials Project or the Crystallography Open Database and relaxing it with the learned potential PET-OMat"}, "values": {"electron_mass_mₑ": 2.6, "electron_masses_by_direction_mₑ": {"in the ab plane": 2.0, "along c": 6.2}, "electron_density_of_states_mass_mₑ": 5.4, "effective_density_of_conduction_states_at_300_K_per_cm3": 3.1e+20, "distance_to_the_next_conduction_band_of_its_spin_eV": 0.07, "hole_mass_mₑ": 3.0, "hole_masses_by_direction_mₑ": {"in the ab plane": 2.4, "along c": 6.4}, "hole_density_of_states_mass_mₑ": 5.9, "effective_density_of_valence_states_at_300_K_per_cm3": 3.6e+20, "distance_to_the_next_valence_band_of_its_spin_eV": 0.04}, "ground_state": {"method": "r²SCAN+rVV10", "program": "dft", "energy_above_hull_meV_per_atom": 0, "magnetic_order": "antiferromagnetic"}, "notes_on_the_results": {"notes": ["The gap of these bands, 1.39 eV, is well under HSE06's, 2.32, so their edges may be other states than the real ones, or have other shapes.", "The magnetic cell is twice as large as the crystal's primitive cell. That folds the bands, so the next band can be the same one, brought from another wavevector.", "The remaining notes are on the crystal's structure and ground state.", "The crystal's relaxation moved far from the starting structure.", "A non-collinear magnetic order, of which none was calculated, is likely to be lower.", "In its magnetic order, a distortion shifts atoms by up to 0.01 Å, which is averaged out in the structure that is given."]}, "run_times": {"this_property": ["r²SCAN+rVV10 single point with band energies, 6 runs (18 atoms, 90 k-points, spin-polarised): from 13 s (bands at 1 k-point) to 2.0 min (bands at 273 k-points) on 16 vCPUs, summing to 6.1 min.", "BoltzTraP2, band interpolation and Boltzmann transport (18 atoms, 20 bands, 591 irreducible k-points): 7 s on 4 vCPUs (AMD EPYC).", "Together these used 98 vCPU-minutes."]}}